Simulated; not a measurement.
{"formula": "Zr3Ni4Si2", "space_group": "P-62m", "property": "electric field gradients and quadrupole couplings", "method": {"name": "r²SCAN", "program": "our DFT code", "known_error": "In our tests on 74 crystals, 83 quadrupole couplings of various elements lay typically 10% from the measured ones, and within 25% four times in five, though small ones can be far off."}, "notes": ["The gradients are for atoms at rest. Vzz is the tensor's principal value of largest size. A coupling is the size of eQVzz/h, for the isotope's tabulated quadrupole moment Q (Stone, IAEA, INDC(NDS)-0833, 2021). A site's number counts its element's sites in the structure's order."], "caution": "Some of these results are doubtful; see the notes after them.", "values": {"sites": {"Zr": {"Vzz_1e21_V_per_m2": -2.15, "asymmetry": 0.38, "isotope": "91Zr", "quadrupole_coupling_size_MHz": 9.17, "highest_NQR_line_MHz": 2.68}, "Ni1": {"Vzz_1e21_V_per_m2": -3.5, "asymmetry": 0.0, "Vzz_axis": "along c", "isotope": "61Ni", "quadrupole_coupling_size_MHz": 13.7, "highest_NQR_line_MHz": 6.85}, "Ni2": {"Vzz_1e21_V_per_m2": 1.77, "asymmetry": 0.49, "Vzz_axis": "along c", "isotope": "61Ni", "quadrupole_coupling_size_MHz": 6.94, "highest_NQR_line_MHz": 3.61}, "Si": {"Vzz_1e21_V_per_m2": -1.6, "asymmetry": 0.0}}}, "structure": {"cell": {"a": 6.321, "c": 3.83}, "sites": [["Zr", "3f", 0.3928, 0, 0], ["Ni", "1a", 0, 0, 0], ["Ni", "3g", 0.7558, 0, 0.5], ["Si", "2d", "1/3", "2/3", 0.5]], "relaxed_in": "r²SCAN", "starting_structure": "a calculated one from the Alexandria database"}, "ground_state": {"method": "r²SCAN", "program": "our DFT code", "energy_above_hull_meV_per_atom": 72, "magnetic_order": "none"}, "notes_on_the_results": {"notes": ["By Löwdin's projections, Ni1's d orbitals hold 8.82 electrons, and dxy + dx²−y² − (dxz + dyz)/2 − dz² is +0.05, with z along the axis of Vzz; Ni2's d orbitals hold 8.81 electrons, and dxy + dx²−y² − (dxz + dyz)/2 − dz² is 0.00, with z along the axis of Vzz. These counts move charge from anions to cations, so they compare only between sites with like neighbours, and to about 0.03 electron. A positive imbalance makes Vzz more positive, but uneven p orbitals, which aren't counted, often outweigh it.", "The gradient at Ni1 and Ni2 is less sure than the known error says. In our repeats of gradients over 0.3 × 10²¹ V/m² that passed our other checks, our DFT code's and VASP's sizes differed by over a quarter at 17 of 48 sites of Ni and 12 of 44 of Ir, against 4% of all others.", "At Zr and Si, a coarser mesh of k-points may change the gradient by up to a quarter, or by 0.04 × 10²¹ V/m² where it is small."]}, "run_times": {"this_property": ["Our DFT code, r²SCAN single point with electric field gradients (9 atoms, 3,549 k-points): 21 s on 16 vCPUs (AMD EPYC).", "Our DFT code, r²SCAN single point with electric field gradients (9 atoms, 1,700 k-points): 32 s on 4 vCPUs (AMD EPYC).", "Our DFT code, r²SCAN single point (9 atoms, 832 k-points): 33 s on 4 vCPUs (AMD EPYC).", "Together these used 9.9 vCPU-minutes."]}}